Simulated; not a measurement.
{"formula": "C10H15N5O2", "space_group": "P-1", "property": "spin–orbit splittings at the band edges", "method": {"name": "r²SCAN with spin–orbit coupling", "program": "dft", "known_error": "In our tests on 11 semiconductors with no atom heavier than tellurium, r²SCAN's split-off energies were typically 5% under the measured ones (in Carrier and Wei, arXiv:cond-mat/0403409), while its gaps are usually too narrow, and its spin splittings have had only one test against measurement (Sakano et al., arXiv:1205.3005)."}, "notes": ["The bands, and so the gap, were made self-consistent with spin–orbit coupling, with no atom moved.", "The crystal has an inversion, which with time reversal keeps every level twofold, so no band's spins are split.", "Coordinates of k are in the reciprocal axes of the conventional cell.", "The remaining notes are on the crystal's structure and ground state.", "In a crystal of molecules, the gap in r²SCAN+rVV10 was typically 35 to 45% narrower than by G₀W₀ in our tests."], "structure": {"cell": {"a": 7.683, "b": 8.535, "c": 9.287, "alpha": 69.67, "beta": 72.64, "gamma": 85.24}, "sites": [["C", "2i", -0.0181, 0.221, 0.3182], ["C", "2i", 0.0874, 0.3214, 0.1472], ["C", "2i", 0.1662, 0.3678, 0.6159], ["C", "2i", 0.1674, 0.1889, 0.7234], ["C", "2i", 0.2347, 0.0467, 0.9702], ["C", "2i", 0.2834, 0.0766, 0.0999], ["C", "2i", 0.2804, 0.2586, 0.091], ["C", "2i", 0.3158, 0.7674, 0.2541], ["C", "2i", 0.3237, 0.9504, 0.2232], ["C", "2i", 0.4267, 0.1459, 0.31], ["H", "2i", 0.0469, 0.9063, 0.671], ["H", "2i", 0.0135, 0.3171, 0.0648], ["H", "2i", 0.0561, 0.2135, 0.4042], ["H", "2i", 0.0338, 0.1269, 0.7677], ["H", "2i", 0.0611, 0.4366, 0.6763], ["H", "2i", 0.1485, 0.7213, 0.6467], ["H", "2i", 0.1009, 0.4529, 0.1334], ["H", "2i", 0.1379, 0.3733, 0.5058], ["H", "2i", 0.2067, 0.7092, 0.3642], ["H", "2i", 0.2657, 0.1144, 0.6642], ["H", "2i", 0.2905, 0.7408, 0.1562], ["H", "2i", 0.2978, 0.43, 0.5832], ["H", "2i", 0.3472, 0.3395, 0.9696], ["H", "2i", 0.4116, 0.8957, 0.4318], ["H", "2i", 0.4429, 0.7104, 0.2747], ["O", "2i", 0.2116, 0.9136, 0.956], ["O", "2i", 0.2184, 0.1945, 0.8586], ["N", "2i", 0.381, 0.9868, 0.336], ["N", "2i", 0.3892, 0.272, 0.1912], ["N", "2i", 0.4517, 0.4151, 0.1915], ["N", "2i", 0.4744, 0.6267, 0.6934], ["N", "2i", 0.4874, 0.7945, 0.615]], "relaxed_in": "r²SCAN+rVV10", "starting_structure": "a measured one from the Crystallography Open Database"}, "values": {"r²SCAN_gap_without_the_coupling_eV": 3.12, "r²SCAN_gap_with_the_coupling_eV": 3.12, "valence_top_at": "Γ", "conduction_bottom_at": "zone-boundary point k = (0, 0, 0.5)", "valence_spin_splitting_meV": 0, "valence_spin_splitting_coefficient_α_eV_Å": 0, "conduction_spin_splitting_meV": 0, "conduction_spin_splitting_coefficient_α_eV_Å": 0}, "ground_state": {"method": "r²SCAN+rVV10", "program": "dft", "energy_above_hull_meV_per_atom": 224, "magnetic_order": "none"}, "notes_on_the_results": {"notes": ["Without the coupling, neither edge is a threefold level that lies clear of the other bands, so no split-off energy is given.", "The remaining notes are on the crystal's structure and ground state.", "Its volume ends 11% smaller than in the measured structure from which it began. The calculation leaves out thermal and zero-point expansion."]}, "run_times": {"this_property": ["r²SCAN single point, 2 runs (64 atoms): 14 s (18 k-points) and 30 s (80 k-points) on 16 vCPUs (Intel Xeon).", "r²SCAN single point with band energies, 2 runs (64 atoms, 18 k-points): 15 s (bands at 14 k-points) and 37 s (bands at 84 k-points) on 16 vCPUs (Intel Xeon).", "r²SCAN+SOC single point with band energies (64 atoms, 18 k-points, with a search for the band edges over many further k-points): 15 s on 16 vCPUs (AMD EPYC).", "Together these used 30 vCPU-minutes."]}}